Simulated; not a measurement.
{"formula": "CaCo4O8", "space_group": "C2/m", "property": "relaxed structure and formation energy", "method": {"name": "r²SCAN+U (U = 2.3 eV on Co)", "program": "dft", "known_error": "On oxides and halides with a U in our tests, it missed measured formation enthalpies by 0.03 eV per atom and volumes by 1% on average. Its competing phases and elements may have used any of our builds. Put on one zero, their energies agreed within 0.13 meV per atom in nine of ten, but about one magnetic run in fifty ended in another state."}, "notes": ["A learned potential took the relaxation's first steps, and DFT finished it. No distortion of lower symmetry was looked for, except any that an order of spins or orbitals brings, so the crystal may be unstable against one.", "The hull is built from a list of measured and predicted phases of these elements, in the same method. Most of those were relaxed by a learned potential and then loosely by DFT, which in a few left the potential's cell as it was.", "The energies of the metals with a U, and of O₂, F₂ and Cl₂, each have a shift that is fitted to measured formation enthalpies.", "A label such as Co1 counts that element's sites, in the structure's order.", "The formation energy is relative to fcc Ca, Co's fitted energy and O₂'s fitted energy.", "The relaxed crystal is itself among the listed phases, one from the Materials Project.", "In our tests on oxides, the gap in r²SCAN with a U missed measured ones by 0.5 eV on average, and was about as often too wide as too narrow.", "r²SCAN+U can choose the wrong magnetic order, or give one to a crystal that really has none."], "caution": "Some of these results are doubtful; see the notes after them.", "values": {"formation_energy_eV_per_atom": -1.404, "energy_above_hull_meV_per_atom": 79, "band_gap_eV": 0.64, "gap_is_direct": false, "least_direct_gap_eV": 0.83, "density_g_per_cm3": 5.63, "volume_Å3_per_atom": 9.15, "magnetic_order": "antiferromagnetic", "kind_of_order_is_decided_in_this_method": true, "net_moment_μB_per_formula_unit": 0.0, "dimensions_of_bonding": 3, "is_polar": false, "nearest_neighbours_Å": {"Co–O": 1.77, "Ca–O": 2.53}, "neighbours": {"Ca": "10 O (2 at 2.53, 4 at 2.60 and 4 at 2.68 Å)", "Co1 and Co2": "6 O at 1.77 to 1.93 Å [CoO₆ octahedron, angles 81 to 102°]", "O1": "3 Co (1 at 1.84 and 2 at 1.87 Å) and 1 Ca at 2.53 Å", "O2 and O3": "3 Co at 1.88 to 1.93 Å and 2 Ca at 2.60 to 2.68 Å", "O4": "3 Co (1 at 1.77 and 2 at 1.84 Å)"}, "shortest_distances_of_other_pairs_Å": {"Co–Co": 2.79, "Ca–Ca": 2.87, "Ca–Co": 3.24}, "lowest_mixture_of_other_formulas": [{"formula": "CaCo3O6", "space_group": "C2", "share_of_atoms": 0.769, "formation_energy_eV_per_atom": -1.622, "structure_is_from": "our own calculations"}, {"formula": "Co3O4", "space_group": "Fd-3m", "share_of_atoms": 0.179, "formation_energy_eV_per_atom": -1.309, "structure_is_from": "the Materials Project"}, {"formula": "O2", "share_of_atoms": 0.051}], "energy_above_that_mixture_meV_per_atom": 79}, "structure": {"cell": {"a": 12.432, "b": 2.866, "c": 8.7, "beta": 129.83}, "sites": [["Ca", "2a", 0, 0, 0], ["Co", "4i", 0.1407, 0, 0.4676], ["Co", "4i", 0.3355, 0, 0.1786], ["O", "4i", 0.0456, 0, 0.7556], ["O", "4i", 0.299, 0, 0.9327], ["O", "4i", 0.3407, 0, 0.6614], ["O", "4i", 0.3701, 0, 0.4097]], "relaxed_in": "r²SCAN+U (U = 2.3 eV on Co)", "before_relaxation": {"source": "a calculated one from the Materials Project", "space_group": "Cm", "cell": {"a": 12.668, "b": 2.909, "c": 8.821, "beta": 130.68}, "sites": [["Ca", "2a", 0, 0, 0], ["Co", "2a", 0.125, 0, 0.4506], ["Co", "2a", 0.3184, 0, 0.1614], ["Co", "2a", 0.6468, 0, 0.7999], ["Co", "2a", 0.8401, 0, 0.5106], ["O", "2a", 0.0281, 0, 0.7322], ["O", "2a", 0.2806, 0, 0.9149], ["O", "2a", 0.3247, 0, 0.6408], ["O", "2a", 0.3478, 0, 0.3874], ["O", "2a", 0.6189, 0, 0.5754], ["O", "2a", 0.6381, 0, 0.3148], ["O", "2a", 0.6821, 0, 0.0462], ["O", "2a", 0.9361, 0, 0.2286]]}}, "notes_on_the_results": {"notes": ["The crystal's relaxation began in space group Cm with 13 atoms in the primitive cell, and ended within 0.03 Å of the higher symmetry of space group C2/m.", "Through its 10 O, Ca shares faces with 2 Ca and 2 Co, edges with 6 Co, and corners with 12 Co. Through its 6 O, Co1 shares a face with 1 Ca, edges with 4 Co, and corners with 4 Ca and 4 Co (Co–O–Co 123 to 127°). Through its 6 O, Co2 shares edges with 3 Ca and 4 Co, and corners with 2 Ca and 4 Co (Co–O–Co 123 to 127°).", "Another structure of this formula, one from the Materials Project in space group C2/m too but 25% larger in volume, lies 41 meV per atom below the crystal. That structure has a formation energy of −1.445 eV per atom and 11.5 Å³ per atom, and is listed with 13 atoms in its primitive cell. On its own mesh of k-points, that structure's gap is 1.4 eV in r²SCAN+U (a full calculation may find another magnetic order, and a gap that differs by about 1 eV).", "Occupations of the d shells' natural orbitals, out of 1 for each spin, with U = 2.3 eV on Co: Co1, majority 0.99 × 2, 0.98, 0.38, 0.36 and minority 0.99, 0.92, 0.90, 0.38, 0.35; Co2, majority 0.99 × 3, 0.42, 0.41 and minority 0.99 × 2, 0.67, 0.40, 0.36.", "The electrons with a U may settle in several states, and this is the lowest that a search found in this cell.", "The band gap is indirect, from the zone-boundary point k = (1, 0, 0) to Γ. The least direct gap lies at a point near k = (0.55, 0, 0.15). Here k is in the reciprocal axes of the conventional cell."]}, "run_times": {"relaxation_and_ground_state": ["The learned potential PET-OMat, first guess at the structure, which DFT may not use (13 atoms): 9 s on 4 vCPUs (AMD EPYC).", "r²SCAN+U single point, 16 runs (13 atoms): from 10 s (48 k-points, spin-polarised, light settings) to 67 s (81 k-points, spin-polarised) on 4 vCPUs (AMD EPYC), summing to 7.9 min.", "r²SCAN+U single point, 12 runs (spin-polarised): from 12 s (26 atoms, 48 k-points, light settings) to 29 s (26 atoms, 96 k-points, light settings) on 16 vCPUs (AMD EPYC), summing to 4.0 min.", "r²SCAN+U search for the lowest filling of the orbitals, 3 runs (13 atoms, 24 k-points, spin-polarised, light settings): 23 s to 7.9 min each on 4 vCPUs (AMD EPYC), summing to 12 min.", "r²SCAN+U relaxation, 9 runs: from 18 s (13 atoms, 160 k-points, 9 steps) to 2.2 min (13 atoms, 288 k-points, spin-polarised, 22 steps) on 16 vCPUs (AMD EPYC), summing to 6.5 min.", "r²SCAN+U single point, 2 runs (26 atoms, 48 k-points, spin-polarised, light settings): 53 to 55 s each on 16 vCPUs (AMD EPYC).", "r²SCAN+U single point with band energies, 3 runs (13 atoms, 324 k-points, spin-polarised): from 17 s (bands at 29 k-points) to 40 s (bands at 309 k-points) on 16 vCPUs (AMD EPYC), summing to 80 s.", "Together these used 5.0 vCPU-hours."]}}